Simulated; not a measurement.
{"formula": "CaGa2O4", "space_group": "Pna2_1", "property": "Seebeck coefficient against doping and temperature", "of": {"carriers": "holes"}, "method": {"name": "Boltzmann equation at a constant relaxation time, on r²SCAN's bands with spin–orbit coupling", "program": "The DFT code and BoltzTraP2 26.3.1", "known_error": "In our only tests with gaps over 1 eV in r²SCAN, on three oxides and TiCoSb, whose gaps reach 2.2 eV, it fell short of all 14 measured coefficients, typically by a third. Our checks add no k-points between the lines that a note describes, so a value can occasionally be off by several times what they show, above all where many bands cross near an edge, as in a supercell."}, "notes": ["Each mass is that of one parabolic band with as many holes and the same conductivity or Seebeck coefficient.", "The values without an axis are for grains of all orientations side by side.", "While one sign of carrier conducts, the coefficient depends on how the relaxation time changes with energy, and not on its length. The second set of values has scattering in proportion to the density of states, which in doped crystals missed measurements by more, nearly always falling short, and sometimes had the wrong sign.", "Doping only moves the Fermi level in the static crystal's bands, which is crude at 10²¹ per cm³. Phonon drag and polarons are left out, and whether the crystal can be so doped or so heated isn't calculated.", "The remaining notes are on the crystal's structure and ground state.", "The gap in r²SCAN is typically 20 to 30% too narrow, by our tests."], "caution": "Some of these results are doubtful; see the notes after them.", "structure": {"cell": {"a": 10.329, "b": 7.727, "c": 9.133}, "sites": [["Ca", "4a", 0.1144, 0.0027, 0], ["Ca", "4a", 0.1796, 0.4933, 0.0482], ["Ga", "4a", 0.094, 0.6853, 0.6717], ["Ga", "4a", 0.1166, 0.2838, 0.6729], ["Ga", "4a", 0.129, 0.6917, 0.3448], ["Ga", "4a", 0.1517, 0.2399, 0.3458], ["O", "4a", 0.0314, 0.4764, 0.6081], ["O", "4a", 0.0423, 0.2404, 0.8529], ["O", "4a", 0.047, 0.1729, 0.1944], ["O", "4a", 0.0921, 0.1338, 0.5157], ["O", "4a", 0.1798, 0.6578, 0.8443], ["O", "4a", 0.1974, 0.4706, 0.3193], ["O", "4a", 0.2058, 0.7455, 0.5223], ["O", "4a", 0.2037, 0.7946, 0.1789]], "relaxed_in": "r²SCAN", "starting_structure": "a measured one from the Crystallography Open Database"}, "values": {"net_doping_per_cm3": [1e+18, 1e+19, 1e+20, 1e+21], "seebeck_coefficient_microvolt_per_K": {"300 K": [764, 566, 368, 170], "600 K": [819, 621, 422, 224], "900 K": [858, 660, 461, 264]}, "seebeck_coefficient_with_scattering_by_density_of_states_microvolt_per_K": {"300 K": [736, 538, 340, 151], "600 K": [807, 609, 411, 214], "900 K": [848, 650, 452, 254]}, "seebeck_coefficient_by_axis_microvolt_per_K": {"a": {"300 K": [763, 564, 366, 169], "600 K": [818, 619, 421, 222], "900 K": [860, 662, 463, 266]}, "b": {"300 K": [760, 562, 363, 163], "600 K": [817, 618, 420, 222], "900 K": [857, 658, 460, 263]}, "c": {"300 K": [774, 576, 378, 183], "600 K": [825, 627, 428, 229], "900 K": [858, 660, 462, 263]}}, "conductivity_over_relaxation_time_1e18_per_ohm_m_s": {"300 K": [0.002, 0.02, 0.2, 1.8], "600 K": [0.0012, 0.012, 0.11, 1.1], "900 K": [0.00082, 0.0082, 0.081, 0.77]}, "conductivity_over_relaxation_time_by_axis_1e18_per_ohm_m_s": {"a": {"300 K": [0.0015, 0.015, 0.15, 1.3], "600 K": [0.00083, 0.0083, 0.082, 0.75], "900 K": [0.00059, 0.0059, 0.058, 0.55]}, "b": {"300 K": [0.0031, 0.031, 0.3, 2.6], "600 K": [0.0017, 0.017, 0.17, 1.5], "900 K": [0.0012, 0.012, 0.12, 1.1]}, "c": {"300 K": [0.0016, 0.016, 0.16, 1.4], "600 K": [0.00096, 0.0096, 0.096, 0.89], "900 K": [0.00069, 0.0069, 0.069, 0.66]}}, "fermi_level_below_the_valence_band_top_eV": {"300 K": [-0.18, -0.12, -0.06, 0.0], "600 K": [-0.42, -0.3, -0.18, -0.05], "900 K": [-0.67, -0.49, -0.31, -0.12]}, "conductivity_mass_in_electron_masses": {"300 K": [14, 14, 14, 16], "600 K": [24, 24, 25, 27], "900 K": [34, 34, 35, 37]}, "seebeck_mass_in_electron_masses": {"300 K": [8.2, 8.2, 8.1, 7.3], "600 K": [6.2, 6.2, 6.2, 5.9], "900 K": [5.6, 5.6, 5.6, 5.5]}, "highest_power_factor_over_relaxation_time_1e10_W_per_m_K2_s": {"300 K": 5.2, "600 K": 5.3, "900 K": 5.3}, "doping_at_that_power_factor_per_cm3": {"300 K": 7e+20, "600 K": 1e+21, "900 K": 1e+21}, "seebeck_coefficient_at_that_power_factor_microvolt_per_K": {"300 K": 196, "600 K": 224, "900 K": 264}, "gap_of_these_bands_eV": 3.77}, "ground_state": {"method": "r²SCAN", "program": "dft", "energy_above_hull_meV_per_atom": 0, "magnetic_order": "none"}, "notes_on_the_results": {"notes": ["The holes are so heavy that they may hop rather than move in bands, which the calculation assumes.", "The bands have a gap of 3.77 eV, against a gap of 3.77 eV without spin–orbit coupling.", "Within 0.3 eV of their top, the valence bands have maxima at Γ (one valley), at the zone-boundary point k = (0, 0, 0.5) (one valley, 0.01 eV lower), at Γ (one valley, 0.07 eV lower), at the zone-boundary point k = (0.5, 0, 0) (one valley, 0.07 eV lower) and further off at other points. Here k is in the reciprocal axes of the conventional cell. Valleys with a barrier of under 15 meV between them count as one. Where two bands cross, the interpolation can make the crossing look like a valley.", "The sums count the calculated bands' states within 1.2 eV of the band edges, with BoltzTraP2's limit on the Fermi function's argument (fd._FD_XMAX) set to 60. For the second set, our script finds the mean squared velocity at each energy in bins of 0.005 meV, on up to eight randomly shifted k-meshes.", "BoltzTraP2 interpolated the bands from 351 k-points that symmetry leaves distinct, and misses further points near the edges by about 1 meV. The crystal's lattice planes lie up to 10.3 Å apart, so each k-point near a band edge was put on a line of 16 across the zone, at right angles to those planes. As a check, the sums were repeated with lines of half as many, and with a Fourier series that is smoother from one line to the next, each time with other random shifts. That changes the given tables of Seebeck coefficients and conductivities by 5% or less, with a coefficient's size taken as at least 86 μV/K and at most 500.", "The highest power factor is sought among the dopings of 10¹⁷ to 10²¹ per cm³ that give the coefficient the carriers' own sign, and leave the Fermi level within 0.5 eV of the gap. At 600 and 900 K it is still rising at one of those limits."]}, "run_times": {"this_property": ["r²SCAN+SOC single point with band energies, 3 runs (56 atoms, 3×3×3 k-mesh): from 93 s (bands at 18 k-points) to 6.5 min (bands at 31 k-points) on 16 vCPUs, summing to 11 min.", "r²SCAN+SOC single point with band energies, 4 runs (56 atoms, 3×3×3 k-mesh): from 9.0 min to 18 min (both of those: bands at 70 k-points) on 16 vCPUs (Intel Xeon), summing to 58 min.", "BoltzTraP2, band interpolation and Boltzmann transport, 3 runs (56 atoms, 84 bands): from 39 s (351 irreducible k-points) to 41 s (185 irreducible k-points) on 4 vCPUs (AMD EPYC), summing to 2.0 min.", "BoltzTraP2, band interpolation and search for valleys (56 atoms, 84 bands, 78 irreducible k-points): 2 s on 4 vCPUs (AMD EPYC).", "Together these used 19 vCPU-hours."]}}